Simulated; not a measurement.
{"formula": "CaScTiIr2", "space_group": "I-4m2", "property": "relaxed structure and formation energy", "method": {"name": "r²SCAN", "program": "our DFT code", "known_error": "On alloys and other crystals with few anions or none in our tests, it missed measured formation enthalpies by 0.05 eV per atom and volumes by 1.5% on average. Its competing phases and elements may have used any of our builds. Put on one zero, their energies agreed within 0.13 meV per atom in nine of ten, but about one magnetic run in fifty ended in another state."}, "notes": ["A learned potential took the relaxation's first steps, and DFT finished it. No distortion of lower symmetry was looked for, except any that an order of spins or orbitals brings, so the crystal may be unstable against one.", "The values with spin–orbit coupling rest on a further run, with no atom moved. All the others leave it out. In our tests on six compounds, our DFT code and VASP differed by 0.01 eV per atom on average in the coupling's effect on the formation energy.", "The hull is built from a list of measured and predicted phases of these elements, in the same method. Most of those were relaxed by a learned potential and then loosely by DFT, which in a few left the potential's cell as it was.", "In our tests the cohesive energies of 22 transition metals missed by 0.4 eV per atom on average, and a compound carries its elements' errors in proportion.", "The states at the Fermi level are averaged over about 0.1 eV.", "Our list of phases has no other structure of this formula, so none was compared."], "values": {"formation_energy_eV_per_atom": -0.766, "energy_above_hull_meV_per_atom": 79, "cohesive_energy_eV_per_atom": 5.77, "band_gap_eV": 0.0, "states_at_fermi_level_per_eV_per_atom": 0.53, "unenhanced_sommerfeld_coefficient_mJ_per_K2_per_mol_of_atoms": 1.24, "density_g_per_cm3": 8.44, "volume_Å3_per_atom": 20.37, "magnetic_order": "none", "formation_energy_with_spin_orbit_eV_per_atom": -0.751, "band_gap_with_spin_orbit_eV": 0.0, "states_at_fermi_level_with_spin_orbit_per_eV_per_atom": 0.57, "dimensions_of_bonding": 3, "is_polar": false, "nearest_neighbours_Å": {"Ir–Ir": 2.57, "Sc–Ir": 2.61, "Ti–Ir": 2.61, "Ca–Ir": 3.28}, "neighbours": {"Ca": "8 Ir at 3.28 Å, 4 Sc at 3.52 Å and 4 Ti at 3.52 Å", "Sc": "4 Ir at 2.61 Å, 4 Ti at 3.02 Å and 4 Ca at 3.52 Å [distorted cuboctahedron]", "Ti": "4 Ir at 2.61 Å, 4 Sc at 3.02 Å and 4 Ca at 3.52 Å [distorted cuboctahedron]", "Ir": "1 Ir at 2.57 Å, 2 Sc at 2.61 Å, 2 Ti at 2.61 Å and 4 Ca at 3.28 Å"}, "lowest_mixture_of_other_formulas": [{"formula": "CaTi2Ir2", "space_group": "I4/mmm", "share_of_atoms": 0.5, "formation_energy_eV_per_atom": -0.793, "structure_is_from": "OQMD"}, {"formula": "ScIr", "space_group": "Pm-3m", "share_of_atoms": 0.4, "formation_energy_eV_per_atom": -1.122, "structure_is_from": "the Materials Project"}, {"formula": "Ca", "share_of_atoms": 0.1}], "energy_above_that_mixture_meV_per_atom": 79}, "structure": {"cell": {"a": 4.27, "c": 11.17}, "sites": [["Ca", "2a", 0, 0, 0], ["Sc", "2c", 0, 0.5, 0.25], ["Ti", "2d", 0, 0.5, 0.75], ["Ir", "4e", 0, 0, 0.3848]], "relaxed_in": "r²SCAN", "before_relaxation": {"source": "a calculated one from the Alexandria database", "space_group": "I-4m2", "cell": {"a": 4.289, "c": 11.239}, "sites": [["Ca", "2a", 0, 0, 0], ["Sc", "2c", 0, 0.5, 0.25], ["Ti", "2d", 0, 0.5, 0.75], ["Ir", "4e", 0, 0, 0.3844]]}}, "notes_on_the_results": {"notes": ["The formation energy is relative to fcc Ca, hcp Sc (ferromagnetic in r²SCAN, unlike the real metal; the moments lower that metal by about 40 meV per Sc atom), ω-Ti (lower in r²SCAN than its usual form) and fcc Ir.", "No lower state came from starting with parallel or opposed spins."]}, "run_times": {"relaxation_and_ground_state": ["The learned potential PET-MAD, first guess at the structure, which DFT may not use (5 atoms): 15 s on 4 vCPUs (AMD EPYC).", "Our DFT code, r²SCAN single point, 10 runs: from 9 s (5 atoms, 392 k-points, light settings) to 43 s (10 atoms, 200 k-points, spin-polarised, light settings) on 4 vCPUs (Intel Xeon), summing to 3.0 min.", "Our DFT code, r²SCAN single point (10 atoms, 256 k-points, spin-polarised, light settings): 35 s on 16 vCPUs (Intel Xeon).", "Our DFT code, r²SCAN relaxation (5 atoms, 400 k-points, 6 steps): 21 s on 4 vCPUs (Intel Xeon).", "Our DFT code, r²SCAN single point with band energies (5 atoms, 512 k-points, bands at 199 k-points): 27 s on 4 vCPUs (Intel Xeon).", "Our DFT code, r²SCAN single point with density of states (5 atoms, 243 k-points, 1,944-point k-mesh for the density of states): 34 s on 4 vCPUs (Intel Xeon).", "Our DFT code, r²SCAN+SOC single point with density of states (5 atoms, 243 k-points, 1,944-point k-mesh for the density of states): 23 s on 16 vCPUs (Intel Xeon).", "Together these used 34 vCPU-minutes."]}}